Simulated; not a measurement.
{"formula": "C3H10Mn2N2Se2", "space_group": "Cmc2_1", "property": "dielectric response", "method": {"name": "r²SCAN+rVV10 finite displacements for the vibrations and the Born charges, by forces and Berry phases, and HSE06 perturbation theory for the electronic permittivity, at 0 K, in its magnetic order", "program": "dft", "known_error": "In our tests of this method on magnetic insulators in which HSE06 gave a value, most of them with a U, the electronic permittivity was typically 5% from the measured one (12 crystals, whose mean errors reached 10%), and the static one typically 7% (15, many measured at room temperature, whose mean errors reached 21%), but no tested crystal was molecular or hydrogen-bonded."}, "notes": ["Perturbation theory here doesn't take r²SCAN with spin, so the electronic permittivity is HSE06's, on the same structure.", "Harmonic stretches of bonds to H lie several per cent above the real ones.", "Any group that turns in the real crystal, and would add to the static permittivity, is held here in one orientation.", "The indices and the reflectance, at normal incidence, hold well below the gap and above the vibrations, and the polarisability is by Clausius and Mossotti's relation. A single permittivity is a mean over directions, and the single index and the reflectance follow from the mean electronic permittivity. The principal indices are listed lowest first, and the birefringence is their spread.", "Tensors have x along a and y in the plane of a and b, and a Born tensor is that of the atom at its site's listed position, with a row for each direction of the field. An element's sites are numbered in the structure's order.", "The listed frequencies are harmonic, at Γ and transverse, with each degenerate set given once. Stability away from Γ wasn't calculated.", "The static permittivity is for a cell that keeps its shape, so it leaves out any part from a piezoelectric strain.", "The remaining notes are on the crystal's structure and ground state.", "Without a U, the gap in r²SCAN+rVV10 of a compound with moments on an open d shell can be several times too narrow.", "r²SCAN+rVV10 can choose the wrong magnetic order, or give one to a crystal that really has none."], "caution": "Some of these results are doubtful; see the notes after them.", "structure": {"cell": {"a": 20.244, "b": 6.594, "c": 6.54}, "sites": [["N", "8b", 0.1247, 0.1946, 0], ["H", "4a", 0, 0.0116, 0.0043], ["H", "4a", 0, 0.2136, 0.182], ["H", "8b", 0.0608, 0.4311, 0.93], ["H", "8b", 0.0611, 0.231, 0.7531], ["H", "8b", 0.1293, 0.0405, -0.0137], ["H", "8b", 0.1278, 0.2256, 0.1532], ["Mn", "8b", 0.2101, 0.3426, 0.8643], ["C", "4a", 0, 0.1775, 0.0181], ["C", "8b", 0.0614, 0.2655, 0.9168], ["Se", "8b", 0.184, 0.3026, 0.4881]], "relaxed_in": "r²SCAN+rVV10", "starting_structure": "a measured one from the Crystallography Open Database"}, "values": {"static_permittivity": 4.76, "electronic_permittivity": 3.51, "ionic_permittivity": 1.25, "refractive_index": 1.87, "principal_refractive_indices": [1.781, 1.901, 1.933], "birefringence": 0.152, "reflectance_below_the_gap": 0.092, "electronic_polarisability_Å3_per_formula_unit": 23.7, "static_permittivity_tensor": [[3.88, 0, 0], [0, 5.12, 0], [0, 0, 5.28]], "electronic_permittivity_tensor": [[3.17, 0, 0], [0, 3.61, 0], [0, 0, 3.74]], "born_charges_e": [{"site": "N", "mean": -1.04, "tensor": [[-1.38, 0.03, -0.08], [-0.09, -0.88, 0.05], [0.07, 0.06, -0.86]]}, {"site": "H1", "mean": -0.05, "tensor": [[0, 0, 0], [0, -0.25, -0.03], [0, 0.02, 0.1]]}, {"site": "H2", "mean": -0.05, "tensor": [[0.01, 0, 0], [0, 0.07, -0.02], [0, -0.08, -0.24]]}, {"site": "H3", "mean": -0.01, "tensor": [[0.05, 0.08, 0.02], [0.1, -0.16, 0.01], [0, 0.02, 0.07]]}, {"site": "H4", "mean": -0.01, "tensor": [[0.04, 0, -0.08], [0.02, 0.08, -0.04], [-0.1, -0.05, -0.17]]}, {"site": "H5", "mean": 0.37, "tensor": [[0.26, -0.25, -0.12], [-0.34, 0.69, 0.06], [-0.07, -0.01, 0.17]]}, {"site": "H6", "mean": 0.37, "tensor": [[0.27, 0.18, 0.22], [0.12, 0.22, 0.1], [0.3, 0.17, 0.62]]}, {"site": "Mn", "mean": 1.65, "tensor": [[1.14, -0.04, -0.01], [-0.35, 1.76, 0.02], [0.24, 0.22, 2.04]]}, {"site": "C1", "mean": -0.04, "tensor": [[-0.4, 0, 0], [0, 0.18, 0.08], [0, 0.04, 0.1]]}, {"site": "C2", "mean": 0.43, "tensor": [[0.89, -0.19, 0.2], [-0.06, 0.16, -0.05], [0.07, -0.06, 0.25]]}, {"site": "Se", "mean": -1.68, "tensor": [[-1.08, -0.01, 0.03], [0.05, -1.86, 0.02], [0.06, 0.05, -2.09]]}], "infrared_active_frequencies_cm-1": [29, 48, 51, 76, 76, 87, 89, 101, 103, 124, 132, 139, 148, 151, 163, 175, 178, 184, 199, 200, 212, 214, 218, 236, 237, 249, 286, 349, 352, 480, 481, 524, 615, 618, 618, 755, 756, 828, 978, 1011, 1020, 1023, 1027, 1059, 1081, 1083, 1090, 1097, 1159, 1161, 1266, 1266, 1280, 1307, 1376, 1387, 1387, 1389, 1391, 1392, 1454, 1476, 1480, 1495, 1499, 1621, 1622, 1641, 2975, 2977, 2999, 3005, 3006, 3011, 3016, 3043, 3056, 3057, 3304, 3306, 3309, 3364, 3364, 3371], "permittivity_that_each_adds": [0.06, 0.0, 0.03, 0.01, 0.04, 0.02, 0.02, 0.03, 0.0, 0.0, 0.0, 0.03, 0.01, 0.03, 0.04, 0.0, 0.09, 0.0, 0.01, 0.09, 0.21, 0.0, 0.14, 0.08, 0.08, 0.02, 0.05, 0.0, 0.01, 0.01, 0.01, 0.0, 0.02, 0.02, 0.0, 0.0, 0.0, 0.0, 0.01, 0.0, 0.0, 0.0, 0.0, 0.02, 0.0, 0.0, 0.0, 0.01, 0.0, 0.0, 0.0, 0.0, 0.0, 0.0, 0.0, 0.0, 0.0, 0.0, 0.0, 0.0, 0.0, 0.0, 0.0, 0.0, 0.0, 0.0, 0.0, 0.0, 0.0, 0.0, 0.0, 0.0, 0.0, 0.0, 0.0, 0.0, 0.0, 0.0, 0.0, 0.0, 0.0, 0.0, 0.0, 0.01], "other_optical_frequencies_cm-1": [55, 63, 67, 123, 150, 171, 176, 218, 236, 283, 521, 615, 831, 979, 1058, 1088, 1097, 1281, 1309, 1376, 1385, 1486, 1641, 2999, 3043, 3302, 3371], "highest_polar_longitudinal_frequency_cm-1": 3378}, "ground_state": {"method": "r²SCAN+rVV10", "program": "dft", "energy_above_hull_meV_per_atom": 57, "magnetic_order": "antiferromagnetic"}, "notes_on_the_results": {"notes": ["Of the 1.25 that the ions add to the mean permittivity, 0.21 comes from the vibration at 212 cm⁻¹ (kinetic energy 34% Se, 27% Mn, 24% N and 11% H) and 0.14 from that at 218 cm⁻¹ (58% Mn and 38% Se). The polar vibrations' mean frequency, weighted by what each adds and taken over inverse squares, is 99 cm⁻¹.", "The lowest optical vibration's kinetic energy is 57% H and 38% C, and the highest one's 91% H.", "The lowest vibration at Γ, at 29 cm⁻¹, is too near zero to tell whether the crystal would distort.", "For comparison, the crystal was relaxed again and calculated wholly in PBEsol, with a U of 3.9 eV on Mn, without dispersion forces. Its volume there is 2.5% larger. Its gap on the k-mesh is then 3.06 eV. That gives a mean electronic permittivity of 3.76 and a static one of 5.06, with the lowest vibration at 49 cm⁻¹. That relaxation, and any run in PBEsol with phonons or Berry phases, count in this record's times, but not in its values.", "The remaining notes are on the crystal's structure and ground state.", "A non-collinear magnetic order, of which none was calculated, is likely to be lower."]}, "run_times": {"this_property": ["r²SCAN+rVV10 finite-difference Γ-point phonons with their ground state (38 atoms, 36 k-points, spin-polarised): 16 min on 16 vCPUs (AMD EPYC).", "r²SCAN+rVV10 single point with Berry-phase polarisation, 61 runs (38 atoms, 5×5×5 k-mesh, spin-polarised): 36 s to 2.5 min each on 16 vCPUs, summing to 82 min.", "HSE06 single point (38 atoms, 15 k-points, spin-polarised): 38 s on 16 vCPUs (AMD EPYC).", "HSE06 DFPT permittivity and Born charges with their ground state (38 atoms, 15 k-points, further k-points of its own for the field's response, spin-polarised): 4.1 min on 32 vCPUs (AMD EPYC).", "PBEsol+U single point (38 atoms, 24 k-points, spin-polarised): 35 s on 4 vCPUs (Intel Xeon).", "PBEsol+U single point (38 atoms, 120 k-points, spin-polarised): 33 s on 16 vCPUs (AMD EPYC).", "PBEsol+U relaxation (38 atoms, 24 k-points, spin-polarised, 7 steps): 26 s on 16 vCPUs (AMD EPYC).", "PBEsol+U single point with band energies, 2 runs (38 atoms, 120 k-points, spin-polarised): 41 s (bands at 11 k-points) and 59 s (bands at 55 k-points) on 16 vCPUs (AMD EPYC).", "PBEsol+U DFPT Γ-point phonons, permittivity and Born charges with their ground state (38 atoms, 24 k-points, further k-points of its own for the field's response, spin-polarised): 3.4 min on 16 vCPUs (Intel Xeon).", "Together these used 30 vCPU-hours."]}}